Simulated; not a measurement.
{"formula": "SrGa2Si2O8", "space_group": "C2/c", "property": "point defect", "of": {"defect": "La on Sr's site"}, "method": {"name": "r²SCAN supercell at one k-point, searched from several starting structures in PBEsol, corrected for its size, and set against HSE06's band edges", "program": "VASP 6.6.1, with our DFT code for the band edges and the permittivity, and pydefect 0.10.1 for the correction"}, "notes": ["Charges from +1 to −1 were calculated, in a supercell of 104 atoms whose images lie 11.8 Å apart. There, at one mean-value k-point, away from Γ, VASP relaxed twelve defect structures with PBEsol, and then, with r²SCAN, the best at each charge that the defect held. A relaxation stops, often at its first step in the second functional, once it is predicted to gain under 4 meV more in the first or 8 meV in the second, and that gain is counted. One that runs out of steps may have up to 50 meV left. The size correction (after Kumagai and Oba) uses a static permittivity of 5.7 to 10.9 by axis.", "Where La has a partly filled d or f shell, its levels are less sure, since r²SCAN misplaces such a shell.", "The remaining notes are on the crystal's structure and ground state.", "A real form can lie above another if it is made at high pressure or temperature. DFT can also misrank two forms, as r²SCAN puts rutile above anatase, and hcp Co above bcc.", "The gap in r²SCAN is typically 20 to 30% too narrow, by our tests."], "caution": "Some of these results are doubtful; see the notes after them.", "structure": {"cell": {"a": 13.253, "b": 13.169, "c": 8.504, "beta": 99.93}, "sites": [["Sr", "8f", 0.1842, 0.2463, 0.1993], ["Ga", "8f", 0.0799, 0.3735, 0.5242], ["Ga", "8f", 0.1301, 0.0713, 0.8804], ["Si", "8f", 0.0792, 0.1396, 0.508], ["Si", "8f", 0.1444, 0.4215, 0.9021], ["O", "8f", 0.0439, 0.1339, 0.9973], ["O", "8f", 0.059, 0.3743, 0.9977], ["O", "8f", 0.1076, 0.2503, 0.4405], ["O", "8f", 0.1189, 0.0647, 0.3795], ["O", "8f", 0.1356, 0.4568, 0.392], ["O", "8f", 0.1414, 0.1267, 0.6884], ["O", "8f", 0.1474, 0.3712, 0.729], ["O", "8f", 0.2503, 0.3751, 0.0061]], "relaxed_in": "r²SCAN", "starting_structure": "a measured one from the Crystallography Open Database"}, "values": {"host_band_gap_eV": 5.86, "stable_charges": null, "transition_levels": [{"charges": "+1/0", "above_valence_band_eV": null, "below_conduction_band_eV": null}, {"charges": "0/-1", "above_valence_band_eV": null, "below_conduction_band_eV": null}], "formation_energy_with_fermi_level_at_valence_band_top_eV": {"+1": -3.38, "0": null, "-1": 6.18}, "formation_energy_with_fermi_level_in_mid_gap_eV": -0.45, "growth_for_these_energies": {"favours_the_defect": "most", "chemical_potentials_from_elements_at_0_K_eV": {"La": -5.09, "Sr": -4.02}, "in_equilibrium_with": ["solid Ga₂O₃ from the Materials Project", "solid SiO₂ from the Materials Project", "solid GaO from our own calculations", "solid La₂Si₂O₇ from the Materials Project"]}, "unpaired_electrons": {"+1": 0, "0": 1, "-1": 0}}, "ground_state": {"method": "r²SCAN", "program": "our DFT code", "energy_above_hull_meV_per_atom": 19, "magnetic_order": "none"}, "notes_on_the_results": {"notes": ["Aligned by the mean electrostatic potential, HSE06's valence-band top lies 0.83 eV below r²SCAN's, and its conduction-band bottom 0.37 eV above r²SCAN's, whose gap is 4.66 eV with the supercell's settings. Unless it is said below, a deep level stays put while those edges move, so its depth changes by that edge's shift.", "The charges' crossing (+1/−1) lies 4.78 eV above the valence-band top.", "At a charge of +1, it has 7 O at 2.39 to 2.75 Å, where Sr had 7 O at 2.44 to 2.88 Å. At a charge of −1, it has 6 O at 2.32 to 2.72 Å, where Sr had 7 O at 2.44 to 2.88 Å (of which 1 O is now 3.01 Å away), and lies 0.5 Å off the site, and one Ga atom has moved 1.1 Å away from the defect's site. At a charge of 0 the defect has the localised electron. It is shared by two Ga, which close from 3.74 to 3.04 Å and hold 31% and 14% of its orbital.", "The following capture's numbers are only for information, and aren't settled, since the energy of one of its two charges isn't. At a charge of 0 the defect can capture a hole from the valence-band top, which frees 4.63 eV. The atoms then move, by 6.8 amu^½ Å in mass-weighted distance, and give 2.28 eV to phonons, so the emission peaks at 2.36 eV. Of that relaxation, 0.43 eV is the correction for the cell's size, mostly for the ions' polarisation beyond it. The motion and its forces are only those within the cell. By the forces that set off that motion, the phonons' mean energy is 51 meV, and so the Huang–Rhys factor is 45. That makes the band 0.80 eV wide at half its height in the cold, and 0.92 eV at 300 K. The two states' parabolas cross 0.61 eV up, which is the classical barrier to capture without light. Any error in HSE06's gap passes into these energies.", "At a charge of 0 the electron is loosely trapped. In our tests such ones came out up to 1.1 eV deeper than in HSE06, so that charge's energy and levels aren't settled.", "These numbers aren't settled, and are only for information. The charges that came out stable are +1, 0 and −1. With the Fermi level at the valence-band top, the formation energy came out at 1.25 eV at a charge of 0. A localised carrier's energy is from an orbital of the distorted cell without it, and moves with its band edge from r²SCAN to HSE06. Counted from the valence-band top, the runs put the level (+1/0) at 4.63 eV and the level (0/−1) at 4.93 eV.", "O₂ is taken as no richer than at 1000 K and 1 bar, and all else is at 0 K. With the Fermi level less than 3.38 eV above the valence-band top its energy is below zero, so it would form until it had pushed the Fermi level back.", "Only the nearest neighbours are listed, so longer bonds may be left out. HSE06 often makes so wide a gap too narrow, by a few tenths of an eV or, in the widest, by over 2 eV, so levels may lie further from one edge or both than is given, and one just inside the true gap may be missed. The edges' error also passes into the formation energies of charged states, and of those with a shallow or localised carrier.", "The remaining notes are on the crystal's structure and ground state.", "The crystal lies 19 meV per atom above another structure of this formula, one from the Materials Project in space group P2_1/c."], "on_the_method": {"known_error": "Twenty donors' levels were 0.15 eV from measured ones on average, but the seven deeper than 0.1 eV were 0.4 off and the worst 1.4; formation energies were 0.5 eV off for Schottky and Frenkel pairs, nearly all in halides, and a like calculation of neutral oxygen vacancies was 0.8 eV off."}}, "run_times": {"this_property": ["Our DFT code, r²SCAN single point (52 atoms, 18 k-points): 10 s on 16 vCPUs (AMD EPYC).", "Our DFT code, HSE06 single point (52 atoms, 8 k-points): 2.1 min on 32 vCPUs (AMD EPYC).", "Our DFT code, r²SCAN single point with band energies (52 atoms, 36 k-points, bands at 4 k-points): 16 s on 16 vCPUs (AMD EPYC).", "Our DFT code, r²SCAN DFPT Γ-point phonons, permittivity and Born charges with their ground state (52 atoms, 18 k-points, further k-points of its own for the field's response): 3.8 min on 16 vCPUs (AMD EPYC).", "pydefect, finite-size charge corrections, 17 runs: 2 to 4 s each on 4 vCPUs (AMD EPYC), summing to 46 s.", "Its runs, timed or not, include those on the perfect crystal, and any on an element, but not those behind its hull of competing phases."]}}